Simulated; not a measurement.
{"series": "A free film of tetragonal (P4₂/nmc) HfO2 with (101) faces, 8 layers of cations thick, at its crystal's own lattice, with both faces ended alike", "what_changes": "the ending", "about": "These values are gathered from the members' own records, and the series may have further members that aren't given here. A pair of members is compared in the methods that have both. The methods disagree on it if two put it in opposite orders, each by more than any stated margin, and it's otherwise too close to tell if one is within that margin. Signs are counted likewise. A percentage is null where the mean size is within the margin. Agreement between methods doesn't show that they're right.", "quantities": [{"quantity": "the film's gap, in eV", "methods_and_checks": [{"for": ["bare"], "about": "Single points, in VASP unless another code is named, on r²SCAN+rVV10 structures that the learned potential PET-MAD searched, at 0 K with static nuclei. One-shot HSE06 is HSE06's energy and levels on r²SCAN+rVV10's orbitals, without self-consistency. The crystals' ionisation energies in HSE06, one-shot or self-consistent, against 9 from photoemission on oxides and GaN: 7% off on average (our mark is 10%), and 3 are too large in size; the changes between them are 71% off (mark 50%), and 24 of 27 go the right way. This missed our marks. A search with twice the effort, from another seed, found a lower form, by over 0.02 J/m², in 0 of 40 bare films that keep their phase. The largest gain was 0.00 J/m², or 0% of their mean surface energy. The records give the forms so found, but a film with no such start may have missed as much. One-shot gaps are wider than self-consistent ones by 10% in TiO2, 32% in CeO2, and within 5% of them in our other compounds that had both."}, {"for": ["4 × (H2O taken up) on each face"], "about": "Single points, in VASP unless another code is named, on r²SCAN+rVV10 structures that the learned potential PET-MAD searched, at 0 K with static nuclei. One-shot HSE06 is HSE06's energy and levels on r²SCAN+rVV10's orbitals, without self-consistency. The crystals' ionisation energies in HSE06, one-shot or self-consistent, against 9 from photoemission on oxides and GaN: 7% off on average (our mark is 10%), and 3 are too large in size; the changes between them are 71% off (mark 50%), and 24 of 27 go the right way. This missed our marks. A search with twice the effort, from another seed, found a lower form, by over 0.02 J/m², in 3 of 34 films with an ending or moved ions that keep their phase. The largest gain was 0.09 J/m², or 8% of their mean surface energy. The records give the forms so found, but a film with no such start may have missed as much. With hydrogen on the faces, the levels depend on which of several nearly tied arrangements is lowest. In 33 of our first 94 watered films with several forms, those within 0.1 eV of each other differed by over 0.5 eV in the vacuum's step, and by up to 1.9 eV, or 30% of an ionisation energy. One-shot gaps are wider than self-consistent ones by 10% in TiO2, 32% in CeO2, and within 5% of them in our other compounds that had both."}, {"for": ["4 × (O replaced by 2 F) on each face"], "about": "Single points, in VASP unless another code is named, on r²SCAN+rVV10 structures that the learned potential PET-MAD searched, at 0 K with static nuclei. One-shot HSE06 is HSE06's energy and levels on r²SCAN+rVV10's orbitals, without self-consistency. The crystals' ionisation energies in HSE06, one-shot or self-consistent, against 9 from photoemission on oxides and GaN: 7% off on average (our mark is 10%), and 3 are too large in size; the changes between them are 71% off (mark 50%), and 24 of 27 go the right way. This missed our marks. A search with twice the effort, from another seed, found a lower form, by over 0.02 J/m², in 3 of 34 films with an ending or moved ions that keep their phase. The largest gain was 0.09 J/m², or 8% of their mean surface energy. The records give the forms so found, but a film with no such start may have missed as much. One-shot gaps are wider than self-consistent ones by 10% in TiO2, 32% in CeO2, and within 5% of them in our other compounds that had both."}], "members": [{"member": "bare", "r²SCAN+rVV10": 4.74, "one-shot HSE06": 5.95}, {"member": "4 × (H2O taken up) on each face", "note": "A film that we count as having left this phase is 0.17 J/m² lower in r²SCAN+rVV10. Any faces with which it leaves its phase are passed over, so its faces needn't be those that it has at other thicknesses.", "r²SCAN+rVV10": 4.7, "one-shot HSE06": 5.47}, {"member": "4 × (O replaced by 2 F) on each face", "note": "A film that we count as having left this phase is 0.23 J/m² lower in r²SCAN+rVV10. Any faces with which it leaves its phase are passed over, so its faces needn't be those that it has at other thicknesses. It was cut through a plane of cations, which left at least one face grooved or stepped, with its outer plane only partly filled. Its layers here are equal groups of cations in order of their heights as cut, and one may span two planes. It lies on another cut of the crystal than the one that breaks the fewest bonds, on which it ended higher or left its phase. Like films may lie on either cut, and a difference between them can be mainly due to that. The bare film that its change counts from lies on another cut of the crystal, so that change includes rearranging the film from one cut to the other.", "r²SCAN+rVV10": 5.23, "one-shot HSE06": 6.42}], "agreement": {"margin": 0.05, "one-shot HSE06 against r²SCAN+rVV10": {"on_each_member's_sign": {"agree": 3, "disagree": 0}, "on_each_pair's_order": {"agree": 2, "disagree": 0, "too_close_to_tell": 1}, "mean_difference": 1.06, "mean_absolute_difference_as_percent_of_the_mean_size": 21.6, "mean_absolute_difference_in_changes_between_members_as_percent_of_their_mean_size": 83.0}}}, {"quantity": "the crystal's ionisation energy through the film's faces, as their mean, in eV", "methods_and_checks": [{"for": ["bare"], "about": "Single points, in VASP unless another code is named, on r²SCAN+rVV10 structures that the learned potential PET-MAD searched, at 0 K with static nuclei. One-shot HSE06 is HSE06's energy and levels on r²SCAN+rVV10's orbitals, without self-consistency. The crystals' ionisation energies in HSE06, one-shot or self-consistent, against 9 from photoemission on oxides and GaN: 7% off on average (our mark is 10%), and 3 are too large in size; the changes between them are 71% off (mark 50%), and 24 of 27 go the right way. This missed our marks. A search with twice the effort, from another seed, found a lower form, by over 0.02 J/m², in 0 of 40 bare films that keep their phase. The largest gain was 0.00 J/m², or 0% of their mean surface energy. The records give the forms so found, but a film with no such start may have missed as much. One-shot gaps are wider than self-consistent ones by 10% in TiO2, 32% in CeO2, and within 5% of them in our other compounds that had both."}, {"for": ["4 × (H2O taken up) on each face"], "about": "Single points, in VASP unless another code is named, on r²SCAN+rVV10 structures that the learned potential PET-MAD searched, at 0 K with static nuclei. One-shot HSE06 is HSE06's energy and levels on r²SCAN+rVV10's orbitals, without self-consistency. The crystals' ionisation energies in HSE06, one-shot or self-consistent, against 9 from photoemission on oxides and GaN: 7% off on average (our mark is 10%), and 3 are too large in size; the changes between them are 71% off (mark 50%), and 24 of 27 go the right way. This missed our marks. A search with twice the effort, from another seed, found a lower form, by over 0.02 J/m², in 3 of 34 films with an ending or moved ions that keep their phase. The largest gain was 0.09 J/m², or 8% of their mean surface energy. The records give the forms so found, but a film with no such start may have missed as much. With hydrogen on the faces, the levels depend on which of several nearly tied arrangements is lowest. In 33 of our first 94 watered films with several forms, those within 0.1 eV of each other differed by over 0.5 eV in the vacuum's step, and by up to 1.9 eV, or 30% of an ionisation energy. One-shot gaps are wider than self-consistent ones by 10% in TiO2, 32% in CeO2, and within 5% of them in our other compounds that had both."}, {"for": ["4 × (O replaced by 2 F) on each face"], "about": "Single points, in VASP unless another code is named, on r²SCAN+rVV10 structures that the learned potential PET-MAD searched, at 0 K with static nuclei. One-shot HSE06 is HSE06's energy and levels on r²SCAN+rVV10's orbitals, without self-consistency. The crystals' ionisation energies in HSE06, one-shot or self-consistent, against 9 from photoemission on oxides and GaN: 7% off on average (our mark is 10%), and 3 are too large in size; the changes between them are 71% off (mark 50%), and 24 of 27 go the right way. This missed our marks. A search with twice the effort, from another seed, found a lower form, by over 0.02 J/m², in 3 of 34 films with an ending or moved ions that keep their phase. The largest gain was 0.09 J/m², or 8% of their mean surface energy. The records give the forms so found, but a film with no such start may have missed as much. One-shot gaps are wider than self-consistent ones by 10% in TiO2, 32% in CeO2, and within 5% of them in our other compounds that had both."}], "members": [{"member": "bare", "r²SCAN+rVV10": 7.64, "one-shot HSE06": 8.35}, {"member": "4 × (H2O taken up) on each face", "note": "A film that we count as having left this phase is 0.17 J/m² lower in r²SCAN+rVV10. Any faces with which it leaves its phase are passed over, so its faces needn't be those that it has at other thicknesses.", "r²SCAN+rVV10": 5.69, "one-shot HSE06": 6.4}, {"member": "4 × (O replaced by 2 F) on each face", "note": "A film that we count as having left this phase is 0.23 J/m² lower in r²SCAN+rVV10. Any faces with which it leaves its phase are passed over, so its faces needn't be those that it has at other thicknesses. It was cut through a plane of cations, which left at least one face grooved or stepped, with its outer plane only partly filled. Its layers here are equal groups of cations in order of their heights as cut, and one may span two planes. It lies on another cut of the crystal than the one that breaks the fewest bonds, on which it ended higher or left its phase. Like films may lie on either cut, and a difference between them can be mainly due to that. The bare film that its change counts from lies on another cut of the crystal, so that change includes rearranging the film from one cut to the other.", "r²SCAN+rVV10": 9.09, "one-shot HSE06": 9.8}], "agreement": {"margin": 0.05, "one-shot HSE06 against r²SCAN+rVV10": {"on_each_member's_sign": {"agree": 3, "disagree": 0}, "on_each_pair's_order": {"agree": 3, "disagree": 0}, "mean_difference": 0.71, "mean_absolute_difference_as_percent_of_the_mean_size": 9.5, "mean_absolute_difference_in_changes_between_members_as_percent_of_their_mean_size": 0.0}}}, {"quantity": "the mean surface stress, in N/m", "methods_and_checks": [{"for": ["bare"], "about": "Single points, in VASP unless another code is named, on r²SCAN+rVV10 structures that the learned potential PET-MAD searched, at 0 K with static nuclei. One-shot HSE06 is HSE06's energy and levels on r²SCAN+rVV10's orbitals, without self-consistency. It hasn't been checked against measurements. A search with twice the effort, from another seed, found a lower form, by over 0.02 J/m², in 0 of 40 bare films that keep their phase. The largest gain was 0.00 J/m², or 0% of their mean surface energy. The records give the forms so found, but a film with no such start may have missed as much."}, {"for": ["4 × (H2O taken up) on each face", "4 × (O replaced by 2 F) on each face"], "about": "Single points, in VASP unless another code is named, on r²SCAN+rVV10 structures that the learned potential PET-MAD searched, at 0 K with static nuclei. One-shot HSE06 is HSE06's energy and levels on r²SCAN+rVV10's orbitals, without self-consistency. It hasn't been checked against measurements. A search with twice the effort, from another seed, found a lower form, by over 0.02 J/m², in 3 of 34 films with an ending or moved ions that keep their phase. The largest gain was 0.09 J/m², or 8% of their mean surface energy. The records give the forms so found, but a film with no such start may have missed as much."}], "members": [{"member": "bare", "r²SCAN+rVV10": 5.56}, {"member": "4 × (H2O taken up) on each face", "note": "A film that we count as having left this phase is 0.17 J/m² lower in r²SCAN+rVV10. Any faces with which it leaves its phase are passed over, so its faces needn't be those that it has at other thicknesses.", "r²SCAN+rVV10": -0.14}, {"member": "4 × (O replaced by 2 F) on each face", "note": "A film that we count as having left this phase is 0.23 J/m² lower in r²SCAN+rVV10. Any faces with which it leaves its phase are passed over, so its faces needn't be those that it has at other thicknesses. It was cut through a plane of cations, which left at least one face grooved or stepped, with its outer plane only partly filled. Its layers here are equal groups of cations in order of their heights as cut, and one may span two planes. It lies on another cut of the crystal than the one that breaks the fewest bonds, on which it ended higher or left its phase. Like films may lie on either cut, and a difference between them can be mainly due to that. The bare film that its change counts from lies on another cut of the crystal, so that change includes rearranging the film from one cut to the other.", "r²SCAN+rVV10": -2.0}]}]}